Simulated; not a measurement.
{"formula": "V12RuGe3", "space_group": "Pmmm", "property": "electric field gradients and quadrupole couplings", "method": {"name": "r²SCAN", "program": "dft", "known_error": "In our tests on 74 crystals, 83 quadrupole couplings of various elements lay typically 10% from the measured ones, and within 25% four times in five, though small ones can be far off."}, "notes": ["The gradients are for atoms at rest. Vzz is the tensor's principal value of largest size. A coupling is the size of eQVzz/h, for the isotope's tabulated quadrupole moment Q (Stone, IAEA, INDC(NDS)-0833, 2021). A site's number counts its element's sites in the structure's order."], "caution": "Some of these results are doubtful; see the notes after them.", "structure": {"cell": {"a": 4.738, "b": 4.734, "c": 9.468}, "sites": [["V", "2m", 0, 0.2522, 0], ["V", "2n", 0, 0.2473, 0.5], ["V", "2s", 0.5, 0, 0.1189], ["V", "2s", 0.5, 0, 0.3704], ["V", "4x", 0.253, 0.5, 0.2486], ["Ru", "1f", 0.5, 0.5, 0], ["Ge", "1h", 0.5, 0.5, 0.5], ["Ge", "2q", 0, 0, 0.2513]], "relaxed_in": "r²SCAN", "starting_structure": "a calculated one from the Alexandria database"}, "values": {"sites": {"V1": {"Vzz_1e21_V_per_m2": 3.03, "asymmetry": 0.88, "Vzz_axis": "along c", "isotope": "51V", "quadrupole_coupling_size_MHz": 3.81, "highest_NQR_line_MHz": 0.749}, "V2": {"Vzz_1e21_V_per_m2": 1.85, "asymmetry": 0.03, "Vzz_axis": "along b (towards a neighbouring V)", "isotope": "51V", "quadrupole_coupling_size_MHz": 2.33, "highest_NQR_line_MHz": 0.499}, "V3": {"Vzz_1e21_V_per_m2": -4.15, "asymmetry": 0.57, "Vzz_axis": "along b", "isotope": "51V", "quadrupole_coupling_size_MHz": 5.22, "highest_NQR_line_MHz": 1.08}, "V4": {"Vzz_1e21_V_per_m2": 0.62, "asymmetry": 0.17, "Vzz_axis": "along a", "isotope": "51V", "quadrupole_coupling_size_MHz": 0.775, "highest_NQR_line_MHz": 0.166}, "V5": {"Vzz_1e21_V_per_m2": -1.79, "asymmetry": 0.47, "Vzz_axis": "at 84° to its shortest bond (to V)", "isotope": "51V", "quadrupole_coupling_size_MHz": 2.26, "highest_NQR_line_MHz": 0.472}, "Ru": {"Vzz_1e21_V_per_m2": 2.03, "asymmetry": 0.78, "isotope": "101Ru", "quadrupole_coupling_size_MHz": 22.6, "highest_NQR_line_MHz": 6.19}, "Ge1": {"Vzz_1e21_V_per_m2": -0.59, "asymmetry": 0.83, "isotope": "73Ge", "quadrupole_coupling_size_MHz": 2.8, "highest_NQR_line_MHz": 0.44}, "Ge2": {"Vzz_1e21_V_per_m2": -0.26, "asymmetry": 0.99, "isotope": "73Ge", "quadrupole_coupling_size_MHz": 1.21, "highest_NQR_line_MHz": 0.185}}}, "ground_state": {"method": "r²SCAN", "program": "dft", "energy_above_hull_meV_per_atom": 10, "magnetic_order": "none"}, "notes_on_the_results": {"notes": ["By Löwdin's projections, V1's d orbitals hold 4.00 electrons, and dxy + dx²−y² − (dxz + dyz)/2 − dz² is +0.17, with z along the axis of Vzz; V2's d orbitals hold 4.06 electrons, and dxy + dx²−y² − (dxz + dyz)/2 − dz² is −0.14, with z along the axis of Vzz; V3's d orbitals hold 4.04 electrons, and dxy + dx²−y² − (dxz + dyz)/2 − dz² is +0.13, with z along the axis of Vzz. These counts move charge from anions to cations, so they compare only between sites with like neighbours, and to about 0.03 electron. A positive imbalance makes Vzz more positive, but uneven p orbitals, which aren't counted, often outweigh it.", "At Ru, Ge1 and Ge2, a coarser mesh of k-points may change the gradient by up to a quarter, or by 0.04 × 10²¹ V/m² where it is small.", "Where the asymmetry is near 1, Vzz's sign and axis say little."]}, "run_times": {"this_property": ["r²SCAN single point with electric field gradients, 2 runs (16 atoms): 17 s (448 k-points) and 30 s (900 k-points) on 16 vCPUs (AMD EPYC).", "r²SCAN single point (16 atoms, 448 k-points): 23 s on 16 vCPUs (AMD EPYC).", "Together these used 19 vCPU-minutes."]}}